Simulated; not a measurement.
{"formula": "Ba4As2O", "space_group": "I4/mmm", "property": "band gap", "method": {"name": "HSE06, without phonons or spin–orbit coupling, but for the values that name the coupling", "program": "dft", "known_error": "In our tests on 150 semiconductors to which it gave 1 to 4 eV, HSE06 missed the measured gap by 0.3 eV on average, and was up to about 1 eV too narrow in ionic ones."}, "notes": ["In our tests on 16 gaps under 4 eV, HSE06 with the coupling was 0.2 eV narrower than measured on average, and it can be 1 eV narrower in an ionic crystal.", "Coordinates of k are in the reciprocal axes of the conventional cell."], "structure": {"cell": {"a": 5.134, "c": 17.242}, "sites": [["Ba", "4c", 0, 0.5, 0], ["Ba", "4e", 0, 0, 0.175], ["As", "4e", 0, 0, 0.364], ["O", "2a", 0, 0, 0]], "relaxed_in": "r²SCAN+rVV10", "starting_structure": "a calculated one from the Materials Project"}, "values": {"band_gap_eV": 1.24, "gap_type": "direct", "valence_top_at": "zone-boundary point k = (0, 0, 1)", "conduction_bottom_at": "zone-boundary point k = (0, 0, 1)", "least_direct_gap_eV": 1.24, "band_gap_with_spin_orbit_eV": 1.16}, "ground_state": {"method": "r²SCAN+rVV10", "program": "dft", "energy_above_hull_meV_per_atom": 0, "band_gap_eV": 0.94, "magnetic_order": "none"}, "notes_on_the_results": {"notes": ["The gap with spin–orbit coupling is HSE06's, less the 0.08 eV that the coupling takes from the gap in r²SCAN on this structure."]}, "run_times": {"this_property": ["HSE06 single point with band energies (7 atoms, 64 k-points, bands at 1 k-point): 5.2 min on 16 vCPUs (AMD EPYC).", "r²SCAN single point, 2 runs (7 atoms): 4 s (75 k-points) and 6 s (200 k-points) on 4 vCPUs (AMD EPYC).", "r²SCAN single point with band energies, 2 runs (7 atoms, 100 k-points): 5 s (bands at 3 k-points) and 9 s (bands at 60 k-points) on 4 vCPUs (AMD EPYC).", "r²SCAN+SOC single point with band energies (7 atoms, 64 k-points, with a search for the band edges): 28 s on 16 vCPUs (AMD EPYC).", "Together these used 93 vCPU-minutes.", "Of these, the runs added for a study of the band edges with spin–orbit coupling used 9.1 vCPU-minutes."]}}